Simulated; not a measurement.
{"formula": "Rb", "space_group": "Im-3m", "property": "phonon spectrum", "method": {"name": "harmonic phonons by finite displacements in r²SCAN", "program": "The DFT code for the forces and phonopy 4.13 for the interpolation, with our own scripts for the force constants and sums", "known_error": "In our tests on crystals that r²SCAN makes metals without moments, the entropy at 298 K was typically 2% from the measured one and at worst 13% too low (13 crystals), the highest optical frequency at Γ, without any longitudinal shift, typically 4% and at worst 14% (14), and the zone's boundary wasn't tested."}, "notes": ["The force constants are from frozen waves at 14 distinct wavevectors, on a superlattice that is at least 22 Å across. The softest waves were calculated again with more k-points.", "The electrons are smeared by 0.15 eV, which weakens any anomaly that comes from the Fermi surface.", "The sums over the modes are given whether or not the crystal survives to each temperature, and leave out anharmonicity, thermal expansion and the electrons' part.", "The k-points can move a metal's low modes far: in our tests a denser mesh raised one by half in one metal, and made a large imaginary one real in another.", "An instability that the Fermi surface causes between the calculated wavevectors could be missed, as could a weak one to a uniform strain.", "The Debye temperature is that of a Debye spectrum with the same mean frequency, and can lie far from the usual one, which rests on the sound waves.", "The dispersion's lines are in the reciprocal axes of the conventional cell, and run from Γ up to the wave that doubles the primitive cell. A point with * is interpolated, which is least sure for the lowest branches, and can make a real mode imaginary."], "caution": "Some of these results are doubtful; see the notes after them.", "structure": {"cell": {"a": 5.744}, "sites": [["Rb", "2a", 0, 0, 0]], "relaxed_in": "r²SCAN", "starting_structure": "a measured one from the Crystallography Open Database"}, "values": {"has_imaginary_modes": false, "highest_frequency_cm-1": 48, "frequencies_at_zone_boundary_cm-1": {"N": [12, 29, 48], "H": [45, 45, 45]}, "dispersion_cm-1": {"(ζ, 0, 0)": {"ζ = 0": [0, 0, 0], "ζ = 1/4": [16, 16, 19], "ζ = 1/2": [30, 30, 34], "ζ = 3/4": [41, 41, 42], "ζ = 1": [45, 45, 45]}, "(ζ, ζ, 0)": {"ζ = 0": [0, 0, 0], "ζ = 1/8*": [4, 11, 18], "ζ = 1/4": [8, 20, 33], "ζ = 3/8*": [11, 27, 44], "ζ = 1/2": [12, 29, 48]}, "(ζ, ζ, ζ)": {"ζ = 0": [0, 0, 0], "ζ = 1/4": [20, 20, 38], "ζ = 1/2": [37, 37, 37], "ζ = 3/4": [23, 43, 43], "ζ = 1": [45, 45, 45]}}, "density_of_states": {"bin_width_cm-1": 5, "percent_of_modes": [0, 2, 7, 12, 11, 12, 15, 12, 20, 9]}, "mean_frequency_cm-1": 31, "debye_temperature_of_the_mean_frequency_K": 59, "widest_gap_cm-1": 0, "zero_point_energy_meV_per_atom": 5.8, "vibrational_free_energy_meV_per_atom": {"50 K": -2, "100 K": -23, "200 K": -82, "298 K": -153, "600 K": -416, "1000 K": -826}, "vibrational_entropy_J_per_K_mol_atoms": {"50 K": 30.8, "100 K": 47.4, "200 K": 64.5, "298 K": 74.5, "600 K": 91.9, "1000 K": 104.6}, "isochoric_heat_capacity_J_per_K_mol_atoms": {"50 K": 23.2, "100 K": 24.5, "200 K": 24.8, "298 K": 24.9, "600 K": 24.9, "1000 K": 24.9}, "isochoric_specific_heat_at_298_K_J_per_g_K": 0.291, "mean_on_site_force_constant_N_per_m": {"Rb": 5}, "rms_displacement_along_one_axis_at_298_K_Å": {"Rb": 0.417}, "rms_displacement_along_one_axis_at_0_K_Å": {"Rb": 0.088}}, "measured": ["The measured heat capacity is 31.1 J/(K·mol of atoms), at 298.15 K, from a thermochemical table (quoted by the CRC Handbook of Chemistry and Physics, 2000).", "The measured standard entropy is 76.8 J/(K·mol of atoms), at 298.15 K, from a thermochemical table (quoted by the CRC Handbook of Chemistry and Physics, 2000).", "A measured heat capacity is at constant pressure, and so tends to lie above one at constant volume. It also includes any share of the spins and of the conduction electrons.", "A measured entropy includes any share of the spins and of the conduction electrons, and what expansion adds, which a value at a fixed volume leaves out.", "Measured: Debye temperature 55.5 K (calorimetric, low-temperature limit).", "Measured: Debye temperature 56 K (bcc).", "Measured: heat capacity 30.8 J/(mol K) (293 K).", "Measured: heat capacity 30.9 J/(mol K) (298 K).", "Measured: standard entropy 77 J/(mol K) (cubic, 298 K).", "Measured: standard entropy 76.78 J/(mol K) (298.15 K).", "Measured: standard entropy 77 J/(mol K), or 77 J/(K·mol of atoms) (cubic, 298 K)."], "ground_state": {"method": "r²SCAN", "program": "dft", "energy_above_hull_meV_per_atom": 0, "magnetic_order": "none"}, "notes_on_the_results": {"notes": ["At 298 K the displacement of Rb is too large for harmonic theory to hold.", "The zone's boundary is listed only where a wave doubles the cell. The softest mode there moves the atoms mostly across the wavevector.", "The spectrum has no gap wider than 6 cm⁻¹.", "The remaining notes are on the crystal's structure and ground state.", "Its volume ends 7% larger than in the measured structure from which it began, which is beyond the usual error."]}, "run_times": {"this_property": ["r²SCAN single point, 4 runs (1 atom): from 8 s (3,456 k-points) to 23 s (6,912 k-points) on 4 vCPUs (Intel Xeon), summing to 49 s.", "r²SCAN single point, 16 runs: from 14 s (2 atoms, 12×12×12 k-mesh) to 1.8 min (8 atoms, 432 k-points) on 16 vCPUs (Intel Xeon), summing to 18 min.", "phonopy, phonon spectrum and thermal properties from given force constants (1 atom): 2 s on 4 vCPUs (AMD EPYC).", "phonopy, phonon density of states from given force constants (1 atom): 3 s on 4 vCPUs (AMD EPYC).", "phonopy, phonon dispersion from given force constants (1 atom): 2 s on 4 vCPUs (AMD EPYC).", "Together these used 4.8 vCPU-hours."]}}